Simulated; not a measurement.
{"formula": "AuGaSn", "space_group": "F-43m", "property": "optical response and colour of a metal", "method": {"name": "r²SCAN", "program": "dft", "known_error": "In our tests on 21 metals, its reflectance near 633 nm missed the measured one by 4 percentage points in the median, but by 19 to 28 in copper, TiN and AuAl₂, and in an earlier test by 38 in VN."}, "notes": ["The spectrum is that of independent particles, without local fields or spin–orbit coupling. The free electrons' damping isn't calculated, but taken as 0.1 eV. The transitions between bands are smeared by 0.1 eV, and their lifetimes, which would smooth peaks and dips, are left out.", "A reflectance is a flat surface's at normal incidence, and the colour is that of its mirror reflection in daylight. They and ε are means over polarisations. The film is free-standing and has that mean ε, and the sunlight is AM1.5G. The sphere is far smaller than the wavelength, and a value for a range is a mean over photon energy. The dip is the lowest clear local minimum from 390 to 750 nm, and its place is only rough.", "r²SCAN puts the filled d bands of Au too high, so any transitions from them begin too low, in a true metal by some tenths of an eV.", "The lowest plasmon is taken as the first energy at which ε₁ rises through zero with an ε₂ under 2, or under 5 if that zero is sharp. The strongest peak of energy loss can lie far higher. Over 8 eV ε₁ often grazes zero, so the plasmon can be many eV wide, and another zero could have counted. Its energy hasn't been tested against measurement.", "The remaining notes are on the crystal's structure and ground state.", "r²SCAN puts grey tin, the reference for Sn, about 0.1 eV per atom too far below white tin, the metal (against the real difference in Mehl et al., arXiv:2010.07168). So a metal's formation energy can be about 0.1 eV too high for each Sn atom, as our fit to measured intermetallics also finds, with a wide scatter. That changes its energy above the hull only where elemental Sn is a competing phase."], "structure": {"cell": {"a": 6.423}, "sites": [["Au", "4a", 0, 0, 0], ["Ga", "4c", 0.25, 0.25, 0.25], ["Sn", "4d", 0.75, 0.75, 0.75]], "relaxed_in": "r²SCAN", "starting_structure": "a calculated one from the Open Quantum Materials Database"}, "values": {"unscreened_plasma_energy_of_free_electrons_eV": 7.0, "lowest_plasmon_eV": 13.51, "interband_onset_eV": null, "reflectance_percent": {"450 nm": 73, "550 nm": 78, "633 nm": 74, "650 nm": 73}, "permittivity_at_633_nm": {"ε1": -21, "ε2": 39}, "dip_in_reflectance": {"wavelength_nm": 400, "reflectance_percent": 59}, "interband_ε2": {"0.5 eV": 31, "0.75 eV": 41, "1 eV": 34, "1.25 eV": 25, "1.5 eV": 34, "2 eV": 36, "3 eV": 10, "5 eV": 4.7}, "plasmonic_quality_−ε1/ε2_at_633_nm": 0.54, "colour_CIELAB": {"L*": 90, "a*": -4, "b*": 4, "C*": 5}, "sunlight_absorbed_by_an_opaque_piece_percent": 27, "daylight_through_a_10_nm_film_percent": 13, "absorption_of_a_small_sphere_in_water_um2_per_um3": {"400 to 700 nm": 12, "700 to 1350 nm": 3.7}, "mean_interband_ε2_from_800_to_2500_nm": 33}, "ground_state": {"method": "r²SCAN", "program": "dft", "energy_above_hull_meV_per_atom": 51, "magnetic_order": "none"}, "notes_on_the_results": {"notes": ["The mean ε₁ first rises through zero at 1.42 eV, but with an ε₂ of 30 that is too damped to count as a plasmon. The lowest zero that is sharp, or has little loss, is the plasmon at 13.51 eV.", "Up to 8 eV, the mean ε₂ of the transitions between bands has local peaks of 41 at 0.8 eV, 47 at 1.8 eV and 14 at 3.3 eV. It is already over 1 at 0.3 eV, the lowest energy that is looked at, so no onset is given. A clear window, in which it stays under 1 just above the plasmon, is looked for only where the plasmon lies under 5 eV.", "Between 0.5 and 5 eV, a small sphere of it in water absorbs with its most prominent peak at 3.00 eV, where its cross-section for each volume is 28 μm² per μm³ and ε is −7.0 + 11i. By 5 eV that cross-section has risen further, to 113. The sphere's plasmon needs ε₁ near −3.5 and a small ε₂."]}, "run_times": {"this_property": ["r²SCAN single point with independent-particle optics (3 atoms, 1,024 k-points, 44 bands, k·p interpolation between the k-points): 17 s on 4 vCPUs (AMD EPYC)."]}}